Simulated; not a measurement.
{"property": "core-level binding energies and their shifts (XPS)", "surface": "AlN(0001), with three F for every four top Al atoms", "species": "SiH2Cl2 (dichlorosilane), after a reaction on the surface. It is split into ClH2Si (bonded to the surface's Al and F) and Cl (bonded to the surface's Al). Within the adsorbate 1 Si–Cl bond opened. Within the slab 5 Al–F bonds opened and 1 Al–F bond formed.", "structure_from": "r²SCAN+rVV10 in our DFT code relaxed it, after a search with a learned potential. That search was for the whole adsorbate and met this product on the way, so other products may lie lower, and the barrier to it wasn't calculated. In that functional it lies at -2.06 eV from the clean slab and the free adsorbate.", "series": ["Core levels of the products of the adsorption of the chlorosilanes on AlN(0001), with three F for every four top Al atoms, changing the number of Cl", "Core levels of the products of the adsorption of SiH2Cl2 on F-ended (0001) faces of semiconductors, changing the compound", "Core levels of the products of the adsorption of SiH2Cl2 on AlN(0001), changing how the surface is ended"], "slab": "The slab was cut from the bulk crystal, with 4 bilayers, and H on three in four of the back's N atoms, which fills its bands. The lowest 2 bilayers and those H are held. The top's arrangement is the lowest in DFT of several that annealing with the learned potential PET-MAD-S proposed. Here its cell has 48 N, 48 Al, 11 H, 9 F, Si and 2 Cl in all, on 1.00 nm², which makes 1.00 of the added species per nm². The slab is undoped, so the field of the crystal's spontaneous polarisation isn't screened by carriers. Its lowest empty level lies at its back, which narrows its gap and can take an adsorbate's electron. In the pattern that was calculated for this cell, two F in three lean into uneven bridges.", "definition": "A binding energy is the energy that takes one electron out of that atom's core shell, with the other electrons relaxed and the nuclei held, as in the main line of an X-ray photoelectron spectrum (XPS). It counts from the clean face's vacuum level, with the substrate's own lines held where they are on the clean face, as spectra are aligned in practice. A measured spectrum counts from the sample's Fermi level, and so lies several eV lower, so it's the distances between the lines here, the substrate's included, that compare with one. A shift is this line less the other, so that a positive one is a higher binding energy. Its initial-state part is the change in the depth of the shell's Kohn–Sham level without a hole, and its final-state part is the rest, which is negative where the hole is better screened. Satellites, multiplets and vibrations are left out.", "method": "Plane-wave PAW DFT in VASP 6.6.1, in r²SCAN, HSE06 and PBEsol, all on that one structure, with a cutoff of 450 eV, real-space projectors, Gaussian smearing of 0.05 eV, the Γ point, and the Coulomb kernel cut off across the vacuum. The PAW files are N_GW, Al_GW, H, F, Si_GW and Cl_GW. Each energy is the difference of two self-consistent total energies, with and without the hole (ΔSCF). The hole is spherical and has no spin, and the rest of the core is frozen. The runs have no spin. The electron leaves the slab. Our own classical correction turns the thin slab, with a hole in every cell, into a thick solid with one hole. It treats the hole as a charge in a layered dielectric (after Komsa and Pasquarello, Phys. Rev. Lett. 110, 095505, 2013), whose permittivity is the slab's own answer to a field in r²SCAN. With a hole the bands' fillings are held, with few or no empty bands, so VASP's warnings of too few bands and of their order are expected. The energy is minimised until a step gains under 3 meV, or for at most 16 steps (twice, if those still gain over 30), in PBEsol from the ground state's orbitals, and then in each other functional from the last one's. That aims at the state which grows out of the ground state, though where the hole pulls an empty level down, electrons can drift into it. Charges are Bader's, from critic2, and count the hole's own. They're only a rough guide to a shift, since a hole makes its atom's basin swell, and the border between two atoms of one element moves easily. So a species' gain of Bader electrons overstates what the hole draws from the slab, most of all where its atom is bonded to the surface. A bond here is a distance within about 0.4 Å of the sum of two covalent radii. For H that is 0.3 Å, so a line's fragment may be named without an H that bridges to the surface.", "scale": "The calculation gives only differences, so each functional is made to match one measured line of each element, which no shift depends on: Si 2p3/2 at 107.1 eV in SiH4 gas (our estimate from the 107.3 eV that Ozaki et al., 2016 give for Si 2p, which we take for the doublet's centre); Cl 2p3/2 at 207.39 eV in HCl gas (as given by Beach, 1985); Al 2p3/2 at 72.7 eV from the Fermi level in aluminium (as given by Preobrajenski et al., 2021), with HSE06 made to match r²SCAN on AlCl3 gas instead; F 1s at 694.31 eV in HF gas (as given by Beach, 1985); N 1s at 405.52 eV in NH3 gas (as given by Jana and Herbert, 2023). ", "known_errors": "Our lab check was on OH, water and small molecules on oxides, half of them on TiO₂. r²SCAN missed 14 measured shifts between two lines of one element in one sample by 0.30 eV on average, or 11% of their mean size (HSE06 by 0.31 eV and PBEsol by 0.29 eV), and by 1.1 at most, and had the right sign in 14 of the 14 of 0.2 eV or more. It missed 4 distances between lines of unlike elements by 0.34 eV on average, or 0.16% (HSE06 by 0.26 eV and PBEsol by 0.53 eV), and by 0.5 at most. That met our own marks. It had no case like this one, with such a species on this sort of substrate, so these values' errors may be larger. The scale of Al is set in a metallic crystal, and carries over to other materials less well. On such scales r²SCAN's binding energies of gases were off from measurements by -0.1 to +0.1 eV for Sn, -1.2 to -0.3 eV for Ti, -1.1 to -0.3 eV for Cr, +0.3 to +0.4 eV for Fe and +0.2 to +0.9 eV for Co (at most 0.3%), and no other element was tested. A distance between such a line and another element's has that error too, and shifts between like compounds should be surer. On the molecules by which we chose the PAW files, r²SCAN's shifts differed on average from those of all-electron PySCF, whose whole core relaxes, by 0.18 eV for Si (7%; 6 molecules; 0.11 eV in the final-state part alone), 0.09 eV for Cl (3%; 7 molecules; 0.03 eV in the final-state part alone), 0.15 eV for Al (6%; 6 molecules; 0.09 eV in the final-state part alone), 0.03 eV for F (3%; 8 molecules; 0.01 eV in the final-state part alone) and 0.04 eV for N (1%; 8 molecules; 0.02 eV in the final-state part alone). In tests on a few insulators and semiconductors, a line moved by 0.03 eV on average and 0.16 at most with the holes twice as far apart, at the same coverage (21 holes, in PBEsol); by 0.03 eV on average and 0.10 at most with a thicker slab (9 holes, in PBEsol); by 0.01 eV on average and 0.08 at most with a finer k-mesh (15 holes, in PBEsol); by 0.03 eV on average and 0.13 at most with a cutoff of 600 eV and exact projectors (9 holes, in r²SCAN). Between our thin slabs of one compound, the distance of the substrate's own lines from each other varies by up to about 0.4 eV (0.7 in SrTiO₃). No shift of a surface species from a free molecule was checked against measurements, and such a one also has the error of the face's vacuum level. The lines are for this coverage, and include the field of the species in the other cells. In three PBEsol tests outside metals, a quarter of the coverage moved a line by 0.14 to 0.37 eV, or 14 to 27% of the species' change to the vacuum level. A line also depends on its structure: bonds 0.02 Å shorter moved one molecule's Hf 4f by 0.22 eV.", "substrate": {"about": "Its own lines are of a hole on one atom near the clean slab's middle, which is only 5 Å under its outermost atoms, moved by their initial-state shifts to the mean of that element's atoms there.", "doubt": "This polar slab has a field of its own, which tilted the inner levels by about 0.38 eV a bilayer in a PBEsol test of one ending. That lowers the top's lines against the substrate's own by roughly 0.55 eV, which isn't taken out, and can be most of a shift.", "binding_energy_eV": {"Al 2p3/2": {"r²SCAN": 80.04, "HSE06": 80.06, "PBEsol": 79.88}, "N 1s": {"r²SCAN": 403.33, "HSE06": 403.48, "PBEsol": 403.47}}, "standard_deviation_of_those_atoms'_levels_in_r²SCAN_eV": {"Al": 0.25, "N": 0.09}, "electronic_permittivity_in_the_slab's_middle_in_r²SCAN": 4.3, "change_of_the_vacuum_level_from_the_clean_face's_in_r²SCAN_eV": -0.02}, "lines": [{"line": "Si 2p3/2", "atom": "Si1", "which_is": "Si in ClH2Si, bonded to 2 H and Cl, and to F of the surface", "atoms_like_it_with_itself": 1, "bond_lengths_ang": {"H": [1.46, 1.46], "Cl": [2.1], "surface F": [1.66]}, "height_over_the_clean_face's_outermost_heavy_atom_ang": 1.3, "binding_energy_eV": {"r²SCAN": 109.82, "HSE06": 109.92, "PBEsol": 109.63}, "shifts": [{"from": "free SiH2Cl2's Si bonded to 2 H and 2 Cl", "eV": {"r²SCAN": 0.97, "HSE06": 1.03, "PBEsol": 0.89}, "initial-state_part_in_r²SCAN_eV": 1.83, "final-state_part_in_r²SCAN_eV": -0.86}], "in_r²SCAN": {"bader_charge_without_and_with_the_hole_e": [2.81, 2.18], "species'_gain_of_bader_electrons_with_the_hole": 0.25, "correction_for_the_hole's_images_already_included_eV": 3.54}}, {"line": "Cl 2p3/2", "atom": "Cl2", "which_is": "Cl, bonded to Al of the surface", "atoms_like_it_with_itself": 1, "bond_lengths_ang": {"surface Al": [2.12]}, "height_over_the_clean_face's_outermost_heavy_atom_ang": 0.4, "binding_energy_eV": {"r²SCAN": 204.3, "HSE06": 204.32, "PBEsol": 204.35}, "shifts": [{"from": "free SiH2Cl2's Cl bonded to Si", "eV": {"r²SCAN": -2.15, "HSE06": -2.12, "PBEsol": -2.11}, "initial-state_part_in_r²SCAN_eV": -0.75, "final-state_part_in_r²SCAN_eV": -1.4}], "in_r²SCAN": {"bader_charge_without_and_with_the_hole_e": [-0.78, 0.02], "species'_gain_of_bader_electrons_with_the_hole": 0.17, "correction_for_the_hole's_images_already_included_eV": 3.32}}, {"line": "Cl 2p3/2", "atom": "Cl3", "which_is": "Cl in ClH2Si, bonded to Si, and to Al of the surface", "atoms_like_it_with_itself": 1, "bond_lengths_ang": {"Si": [2.1], "surface Al": [2.42]}, "height_over_the_clean_face's_outermost_heavy_atom_ang": 0.6, "binding_energy_eV": {"r²SCAN": 207.11, "HSE06": 207.14, "PBEsol": 207.04}, "shifts": [{"from": "free SiH2Cl2's Cl bonded to Si", "eV": {"r²SCAN": 0.66, "HSE06": 0.7, "PBEsol": 0.59}, "initial-state_part_in_r²SCAN_eV": 2.05, "final-state_part_in_r²SCAN_eV": -1.39}], "in_r²SCAN": {"bader_charge_without_and_with_the_hole_e": [-0.74, -0.01], "species'_gain_of_bader_electrons_with_the_hole": 0.16, "correction_for_the_hole's_images_already_included_eV": 3.41}}, {"line": "Al 2p3/2", "atom": "Al4", "which_is": "surface Al bonded to 3 N, and to Cl of the species", "atoms_like_it_with_itself": 1, "bond_lengths_ang": {"N": [1.9, 1.92, 1.92], "species Cl": [2.12]}, "height_over_the_clean_face's_outermost_heavy_atom_ang": -1.7, "binding_energy_eV": {"r²SCAN": 79.85, "HSE06": 79.86, "PBEsol": 79.69}, "shifts": [{"from": "the substrate's own line", "eV": {"r²SCAN": -0.19, "HSE06": -0.19, "PBEsol": -0.19}, "initial-state_part_in_r²SCAN_eV": -0.33, "final-state_part_in_r²SCAN_eV": 0.14}], "in_r²SCAN": {"bader_charge_without_and_with_the_hole_e": [2.39, 2.64], "correction_for_the_hole's_images_already_included_eV": 3.09}}, {"line": "Al 2p3/2", "atom": "Al5", "which_is": "surface Al bonded to 3 N, and to Cl of the species", "atoms_like_it_with_itself": 1, "bond_lengths_ang": {"N": [1.85, 1.85, 1.87], "species Cl": [2.42]}, "height_over_the_clean_face's_outermost_heavy_atom_ang": -1.9, "binding_energy_eV": {"r²SCAN": 80.54, "HSE06": 80.57, "PBEsol": 80.34}, "shifts": [{"from": "the substrate's own line", "eV": {"r²SCAN": 0.49, "HSE06": 0.51, "PBEsol": 0.46}, "initial-state_part_in_r²SCAN_eV": 0.39, "final-state_part_in_r²SCAN_eV": 0.1}], "in_r²SCAN": {"bader_charge_without_and_with_the_hole_e": [2.39, 2.61], "correction_for_the_hole's_images_already_included_eV": 3.06}}, {"line": "F 1s", "atom": "F6", "which_is": "surface F bonded to Al, and to Si of the species", "atoms_like_it_with_itself": 1, "bond_lengths_ang": {"Al": [1.87], "species Si": [1.66]}, "height_over_the_clean_face's_outermost_heavy_atom_ang": 0.0, "binding_energy_eV": {"r²SCAN": 694.8, "HSE06": 694.73, "PBEsol": 694.61}, "in_r²SCAN": {"bader_charge_without_and_with_the_hole_e": [-0.89, -0.09], "correction_for_the_hole's_images_already_included_eV": 3.33}}, {"line": "Al 2p3/2", "atom": "Al7", "which_is": "surface Al bonded to F and 3 N", "atoms_like_it_with_itself": 1, "bond_lengths_ang": {"F": [1.65], "N": [1.91, 1.92, 1.93]}, "height_over_the_clean_face's_outermost_heavy_atom_ang": -1.7, "binding_energy_eV": {"r²SCAN": 79.73, "HSE06": 79.75, "PBEsol": 79.56}, "shifts": [{"from": "the substrate's own line", "eV": {"r²SCAN": -0.31, "HSE06": -0.31, "PBEsol": -0.32}, "initial-state_part_in_r²SCAN_eV": -0.73, "final-state_part_in_r²SCAN_eV": 0.42}], "in_r²SCAN": {"bader_charge_without_and_with_the_hole_e": [2.43, 2.77], "correction_for_the_hole's_images_already_included_eV": 3.06}}, {"line": "Al 2p3/2", "atom": "Al8", "which_is": "surface Al bonded to 3 N and F", "atoms_like_it_with_itself": 1, "bond_lengths_ang": {"N": [1.87, 1.87, 1.91], "F": [1.92]}, "height_over_the_clean_face's_outermost_heavy_atom_ang": -1.8, "binding_energy_eV": {"r²SCAN": 80.9, "HSE06": 80.96, "PBEsol": 80.69}, "shifts": [{"from": "the substrate's own line", "eV": {"r²SCAN": 0.86, "HSE06": 0.9, "PBEsol": 0.81}, "initial-state_part_in_r²SCAN_eV": 0.6, "final-state_part_in_r²SCAN_eV": 0.26}], "in_r²SCAN": {"bader_charge_without_and_with_the_hole_e": [2.42, 2.67], "correction_for_the_hole's_images_already_included_eV": 3.02}}, {"line": "F 1s", "atom": "F9", "which_is": "surface F bonded to Al", "atoms_like_it_with_itself": 2, "bond_lengths_ang": {"Al": [1.65]}, "height_over_the_clean_face's_outermost_heavy_atom_ang": 0.0, "binding_energy_eV": {"r²SCAN": 690.15, "HSE06": 690.09, "PBEsol": 690.14}, "in_r²SCAN": {"bader_charge_without_and_with_the_hole_e": [-0.85, -0.01], "range_of_the_like_atoms'_initial-state_shifts_from_this_one_eV": [0.0, 0.13], "correction_for_the_hole's_images_already_included_eV": 3.23}}, {"line": "F 1s", "atom": "F10", "which_is": "surface F bonded to Al", "atoms_like_it_with_itself": 2, "bond_lengths_ang": {"Al": [1.67]}, "height_over_the_clean_face's_outermost_heavy_atom_ang": -0.1, "binding_energy_eV": {"r²SCAN": 690.63, "HSE06": 690.56, "PBEsol": 690.59}, "in_r²SCAN": {"bader_charge_without_and_with_the_hole_e": [-0.86, -0.03], "range_of_the_like_atoms'_initial-state_shifts_from_this_one_eV": [0.0, 0.08], "correction_for_the_hole's_images_already_included_eV": 3.23}}], "agreement_of_the_functionals": {"shifts_whose_sign_they_agree_on": 7, "shifts_whose_sign_they_disagree_on": 0, "their_mean_span": "0.07 eV, or 8% of the shifts' mean size"}, "clean_face's_top_atoms'_binding_energies_in_r²SCAN_eV": ["F bonded to Al, 0.0 Å deep: 690.78", "Al bonded to 3 N and 2 F, 1.7 Å deep: 81.33", "F bonded to 2 Al, 0.5 Å deep: 692.13", "Al bonded to F and 3 N, 1.7 Å deep: 80.08", "Al bonded to F and 3 N, 1.8 Å deep: 80.69"], "structure": {"about": "In Å, with z along the outward normal. The atoms with lines are numbered, and the rest of the species and the slab's nearest atoms follow.", "cell_ang": [[10.752, 0.0, 0.0], [-5.376, 9.311, 0.0], [0.0, 0.0, 23.0]], "atoms": ["Si1 0.00 0.00 0.00", "Cl2 -3.67 -1.15 -0.87", "Cl3 1.67 -1.03 -0.74", "Al4 -3.72 -1.01 -2.98", "Al5 1.68 -0.99 -3.16", "F6 -0.89 0.48 -1.32", "Al7 -3.75 2.11 -2.99", "Al8 -3.60 -4.18 -3.09", "F9 -3.64 2.10 -1.34", "F10 -0.96 -2.52 -1.44", "H -0.84 -0.99 0.67", "H 0.41 1.19 0.74", "Al -1.00 -2.50 -3.11", "N 0.79 -2.53 -3.68", "N 3.47 -0.99 -3.64", "N -1.88 -4.00 -3.79", "N 0.76 0.55 -3.67", "N -4.60 -5.65 -3.66", "Al -1.04 0.58 -3.18", "N -4.61 0.54 -3.64", "N -4.58 -2.62 -3.58", "N -4.71 3.66 -3.58", "N -1.93 -0.96 -3.67", "F -2.57 -5.20 -1.83", "N -1.94 2.13 -3.65", "F -3.95 -7.46 -1.37", "Al -1.18 -5.59 -3.10", "F 1.54 -4.06 -1.35", "Al 3.47 -0.99 -5.53", "F 4.19 -2.52 -1.35", "N 1.67 -0.98 -6.15", "Al 0.77 -2.54 -5.56", "Al 0.77 0.57 -5.56", "Al -3.72 -7.19 -3.01", "Al -4.62 -5.64 -5.54", "Al -1.91 -4.06 -5.62"]}, "run_times": ["the ground state of a slab in VASP, in PBEsol and then r²SCAN and then HSE06, with its answer to a field (119 atoms): 896 s on 16 vCPUs (AMD EPYC).", "a core hole of a slab in VASP, in PBEsol and then r²SCAN and then HSE06, 10 runs (119 atoms): 296 to 523 s each on 16 vCPUs (AMD EPYC, Intel Xeon)."]}